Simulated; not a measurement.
{"formula": "InSb", "space_group": "F-43m", "property": "the elastic constants, and the bulk, shear and Young's moduli", "method": {"name": "small strains, starting from the crystal as relaxed in PBE+D3", "program": "our DFT code", "run_in": "PBE+D3", "as_run": ["Our DFT code strained the relaxed crystal, in PBE+D3."], "in_general": "The cell is strained slightly along each independent direction, its atoms are relaxed, and the elastic constants are read from the stresses, in the ground state's own method and magnetic order. The moduli are Hill's means for a dense polycrystal at 0 K. They say how a perfect crystal gives at first, and nothing of when it yields or breaks. Our DFT code, VASP or ABINIT gives the forces and stresses, and our own scripts fit the constants to them. Outside our DFT code they also relax the atoms, and they correct VASP's stress for its cutoff."}, "notes": ["Our DFT code strained the relaxed crystal, in PBE+D3."], "values": {"bulk_modulus_in_GPa": 41, "shear_modulus_in_GPa": 20, "Young's_modulus_in_GPa": 51}, "structure": {"cell": {"a": 6.544}, "sites": [["In", "4a", 0, 0, 0], ["Sb", "4c", 0.25, 0.25, 0.25]], "relaxed_in": "PBE+D3", "starting_structure": "a measured one from the Crystallography Open Database"}, "notes_on_the_results": {"notes": ["Elastic constants in GPa (atoms relaxed under strains of about 2%): C₁₁ = 58.7, C₁₂ = 32.9, C₄₄ = 26.6.", "A polycrystal, by Hill's mean: bulk modulus 41.5 GPa, shear modulus 19.9 GPa, Young's modulus 51.5 GPa, Poisson's ratio 0.29."]}, "run_times": {"this_calculation": ["Our DFT code, PBE+D3 relaxation in a fixed cell for the elastic constants, 2 runs (2 atoms, 18×18×18 k-mesh, 3 steps): 18 to 57 s each on 16 vCPUs (Intel Xeon)."]}}